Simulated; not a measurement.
{"formula": "Na3CePa2Se6", "space_group": "C2/m", "property": "Bader charges", "method": {"name": "r²SCAN+rVV10, with Bader's analysis of the density", "program": "our DFT code", "known_error": "In our tests on over 100 crystals, our DFT code's and VASP's mean charges of an element differed by 0.01 e in the median, and by about 0.3 e at most, in perchlorates, where our DFT code's match a calculation with all the electrons."}, "notes": ["A Bader charge is not an oxidation state: in a salt it's usually smaller, and in an alloy it also counts how the atoms share the space.", "Our own script averages the atoms' charges, and gives any maximum of the density on a bond between two like atoms of a non-metal or metalloid to those atoms.", "Electrons between the atoms, as in an electride, count as an atom's unless the density has a maximum there.", "The values leave out spin–orbit coupling.", "The remaining notes are on the crystal's structure and ground state.", "Few compounds of Pa have been made, so a missing competing phase is likelier than usual.", "r²SCAN leaves the 4f electron of trivalent Ce at the Fermi level, which can make an insulator a metal. A partly filled 4f shell has several states in r²SCAN, and a calculation can end in one that is up to 0.1 eV per atom above the lowest.", "A partly filled 5f shell has several states in r²SCAN, and a calculation can end in one that is up to 0.1 eV per atom above the lowest, with another gap and another ranking of the magnetic orders.", "r²SCAN puts the filled 5f levels of protactinium too high and the empty ones too low, which can close a gap.", "r²SCAN+rVV10 can give a metal moments that are too large, or that the real one lacks, and can choose the wrong order."], "caution": "The crystal's structure or ground state is in some doubt; see the notes after the results.", "structure": {"cell": {"a": 7.216, "b": 12.514, "c": 7.387, "beta": 109.03}, "sites": [["Na", "2a", 0, 0, 0], ["Na", "4g", 0, 0.3349, 0], ["Ce", "2d", 0, 0.5, 0.5], ["Pa", "4h", 0, 0.1648, 0.5], ["Se", "4i", 0.2423, 0, 0.7457], ["Se", "8j", 0.2496, 0.1711, 0.2583]], "relaxed_in": "r²SCAN+rVV10", "starting_structure": "a calculated one from the Alexandria database"}, "values": {"mean_charges_e": {"Na": 0.86, "Ce": 1.69, "Pa": 1.9, "Se": -1.35}, "mean_basin_volumes_Å3": {"Na": 9.5, "Ce": 21.5, "Pa": 22.8, "Se": 36.6}}, "ground_state": {"method": "r²SCAN+rVV10", "program": "our DFT code", "energy_above_hull_meV_per_atom": 39, "magnetic_order": "antiferromagnetic"}, "notes_on_the_results": {"notes": ["The remaining notes are on the crystal's structure and ground state.", "The ground state's moments on protactinium are the spins alone, without the orbital moments that spin–orbit coupling brings. The real moments on protactinium, and their order, may be quite different, or they may vanish.", "Spin–orbit coupling takes the ground state's density of states at the Fermi level from 0.31 to 0.38 per eV per atom."]}, "run_times": {"this_property": ["Our DFT code, r²SCAN+rVV10 single point with Bader charges (24 atoms, 144 k-points, spin-polarised): 8.0 min on 16 vCPUs (Intel Xeon)."]}}